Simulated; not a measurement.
{"formula": "AgCd2GaS4", "space_group": "Pmn2_1", "property": "point defect", "of": {"defect": "Eu on Cd's site"}, "method": {"name": "HSE06 supercell at one k-point, with the atoms held where r²SCAN left them after a search in PBEsol, and corrected for its size", "program": "VASP 6.6.1, with our DFT code for the band gap and the permittivities, and pydefect 0.10.1 for the correction", "known_error": "Levels of a 4f shell weren't checked against measurement, but in r²SCAN Eu's lay 1.1 and 2.9 eV nearer the valence band, in two crystals, than an empirical model of spectra puts them."}, "notes": ["Charges from +3 to −1 were calculated, in a supercell of 48 atoms whose images lie 9.6 Å apart. There, at one mean-value k-point, away from Γ, VASP relaxed 15 defect structures with PBEsol, and then, with r²SCAN, the best at each charge that the defect held. A relaxation stops, often at its first step in the second functional, once it is predicted to gain under 4 meV more in the first or 8 meV in the second, and that gain is counted. One that runs out of steps may have up to 50 meV left. The size correction (after Kumagai and Oba) uses a static permittivity of 8.8 to 9.2 by axis.", "Each charge's spin was set by Hund's rule.", "The remaining notes are on the crystal's structure and ground state.", "r²SCAN puts Cu's and Ag's filled d levels too high, so such a compound's gap is typically 0.6 to 1.1 eV too narrow, and can close."], "caution": "Some of these results are doubtful; see the notes after them.", "structure": {"cell": {"a": 8.178, "b": 6.926, "c": 6.631}, "sites": [["Ag", "2a", 0, 0.1596, 0], ["Cd", "4b", 0.2472, 0.3239, 0.496], ["Ga", "2a", 0, 0.8228, 0.4998], ["S", "2a", 0, 0.1338, 0.6146], ["S", "2a", 0, 0.8201, 0.1557], ["S", "4b", 0.2324, 0.6749, 0.6125]], "relaxed_in": "r²SCAN", "starting_structure": "a measured one from the Crystallography Open Database"}, "values": {"stable_charges": null, "transition_levels": null}, "ground_state": {"method": "r²SCAN", "program": "our DFT code", "energy_above_hull_meV_per_atom": 0, "magnetic_order": "none"}, "notes_on_the_results": {"notes": ["VASP then ran HSE06 on two of the defect's structures and on the perfect cell, with the atoms held. Those are the states that were stable in r²SCAN or might become so, and the hybrid hasn't tested any other charge. The valence-band top is the perfect cell's highest level, moved by r²SCAN's step from its k-point to the true top, and the gap of 2.2 eV is HSE06's by our DFT code.", "Its levels in HSE06 aren't settled, since not every run finished soundly.", "Counting from the valence-band top, the study from r²SCAN's energies, in the same gap, has (+1/0) at 0.86 eV.", "These further numbers aren't settled. HSE06 has only a state at a charge of 0, and so no level."]}, "run_times": {"this_property": ["Our DFT code, r²SCAN single point (16 atoms, 36 k-points): 11 s on 4 vCPUs (AMD EPYC).", "Our DFT code, HSE06 single point (16 atoms, 36 k-points): 1.9 min on 16 vCPUs (AMD EPYC).", "Our DFT code, r²SCAN single point with band energies (16 atoms, 54 k-points, bands at 4 k-points): 26 s on 4 vCPUs (AMD EPYC).", "Our DFT code, r²SCAN DFPT Γ-point phonons, permittivity and Born charges with their ground state (16 atoms, 48 k-points, 180-point k-mesh for the density and further k-points of its own for the field's response): 3.2 min on 16 vCPUs (AMD EPYC).", "pydefect, finite-size charge corrections, 15 runs: 2 to 3 s each on 4 vCPUs, summing to 37 s.", "Its runs, timed or not, include those on the perfect crystal, and the semilocal search for the defect's structures."]}}